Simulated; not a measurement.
{"material": "amorphous As₂₇Si₂₃Se₅₀", "nominal_atomic_percent": {"As": 27.0, "Se": 50.0, "Si": 23.0}, "how_its_cells_were_made": "A learned potential (a NEP) cooled 6 melts of about 99 atoms (starting temperature 1200 K) at 0.7 K/ps, under 0.3 GPa, and another, PET-MAD, annealed them. VASP, in r²SCAN+rVV10 without spin, then relaxed each glass's atoms and volume at 0 K. The melts were cooled under a load, which was chosen to bring six trial glasses near their measured densities. So fast a quench leaves more disorder than a real glass has, and the composition may really crystallise or unmix.", "cells": 6, "density": {"method": "The volume that VASP's r²SCAN+rVV10 gave after the learned potential's quench.", "known_error": "It was about 4% under the measured density in 32 chalcogenide glasses and films.", "g_per_cm3": 3.74}, "thermal_conductivity": {"method": "Calculated by the harmonic theory of Allen and Feldman, in r²SCAN+rVV10 without spin, by our plane-wave PAW DFT code. That relaxed each cell's atoms again at its volume, to 0.003 eV/Å, and found its force constants by perturbation theory, at 300 eV and Γ. They were interpolated to 4×4×4 wavevectors, with the long-ranged forces of the Born charges. A mode's diffusivity sums its couplings to the others by the heat flux, and we gave that sum's delta function a Gaussian's standard deviation of 0.48 to 0.53 meV, which is four spacings of the lower half of the modes. The modes have Bose–Einstein statistics, and the structure is frozen at every temperature. Anharmonicity, the long free paths of sound waves, any electrons' heat and a film's interfaces are left out.", "known_error": "It usually reads low, and it failed its check on changes. For about 35 chalcogenide glasses and films at room temperature, it gave a median of about 0.75 of the measured value, and 0.6 to 1.15 for eight in ten. Most bulk selenides read about 0.7, as did Ge₂Sb₂Te₅, the best-measured film, while one laboratory's films and two Te-rich glasses mostly read high. It followed the changes among bulk Ge–Ga–Se glasses, but among like tellurides it did worse than assuming none. Other temperatures are unchecked, and many such glasses soften or crystallise below 600 K.", "numerical_tests": "In tests on about ten chalcogenide cells, another k-point moved the value at 300 K by up to 4%, and the recommended 500 eV by about 1% at most. Leaving out the Born charges' forces lowered it by 2 to 6%. VASP's force constants, with our own sum, gave 7% more in one cell. Twice the atoms moved GeSe₂'s by −1 ± 3%.", "cautions": ["Some of these results are doubtful; see the notes after them."], "at_300_k_w_per_m_k": 0.148, "its_standard_error_over_the_cells": 0.006, "by_cell_at_300_k_w_per_m_k": {"1": 0.16, "2": 0.171, "3": 0.144, "4": 0.133, "5": 0.141, "6": 0.138}, "thermal_diffusivity_at_300_k_mm2_per_s": 0.116, "by_temperature_w_per_m_k": {"100 K": 0.124, "150 K": 0.135, "200 K": 0.142, "250 K": 0.145, "300 K": 0.148, "400 K": 0.151, "500 K": 0.152, "600 K": 0.153}, "notes_on_the_results": {"cautions": ["In cells 2 and 5, some interpolated modes away from Γ are imaginary, and are left out."]}}, "minimum_thermal_conductivity": {"method": "Cahill and Pohl's formula, for comparison, with the speeds of sound from Voigt's averages of VASP's r²SCAN+rVV10 elastic constants. For those a learned potential proposed how the ions follow a strain.", "known_error": "It reads high. For about 35 chalcogenides, the value at 300 K was a median 1.3 times the measured one, and 1.1 to 2.1 for eight in ten. Such cells' Young's moduli average about 14% under the measured ones, so the speeds are probably a little low.", "longitudinal_and_transverse_speeds_km_per_s": [2.32, 1.25], "at_300_k_w_per_m_k": 0.28, "at_high_temperature_w_per_m_k": 0.28}, "thermodynamics": {"method": "Our harmonic sums over the same r²SCAN+rVV10 modes of our DFT code, at constant volume.", "known_error": "They weren't checked against measurements. They leave out anharmonicity, expansion, the glass transition and the configurational entropy.", "heat_capacity_j_per_g_k": {"100 K": 0.222, "150 K": 0.276, "200 K": 0.309, "250 K": 0.329, "300 K": 0.342, "400 K": 0.356, "500 K": 0.363, "600 K": 0.367}, "vibrational_entropy_at_300_k_j_per_k_and_mole_of_atoms": 35.7, "zero_point_energy_mev_per_atom": 36.2}, "vibrations": {"method": "Our sums over the same harmonic r²SCAN+rVV10 modes and Allen–Feldman diffusivities of our DFT code, with the cells pooled. A participation ratio is 1 where all atoms share a mode's energy equally.", "known_error": "They weren't checked against measurements. In four cells of various glasses, VASP's wavenumbers agreed within about 5 cm⁻¹ (root mean square). So small a cell describes the lowest band poorly, and overstates a localised mode's participation ratio.", "columns": ["per cent of the modes", "their mean diffusivity in mm²/s", "per cent of the conductivity at 300 K", "their mean participation ratio at Γ", "per cent of the infrared intensity at Γ, by the Born charges of every cell"], "by_wavenumber_per_cm": {"0 to 50": [12.8, 0.329, 40.1, 0.4, 0.3], "50 to 100": [19.5, 0.164, 30.1, 0.38, 1.7], "100 to 150": [17.5, 0.094, 15.2, 0.36, 1.8], "150 to 200": [6.8, 0.043, 2.6, 0.16, 1.2], "200 to 250": [16.1, 0.018, 2.5, 0.12, 7.1], "250 to 300": [4.5, 0.007, 0.3, 0.05, 2.6], "300 to 350": [2.6, 0.004, 0.1, 0.04, 3.0], "350 to 400": [6.4, 0.085, 3.9, 0.09, 47.4], "400 to 450": [7.8, 0.072, 3.8, 0.1, 23.9], "450 to 500": [5.6, 0.037, 1.4, 0.09, 10.6], "500 to 550": [0.4, 0.004, 0.0, 0.04, 0.4]}}, "dielectric_response": {"method": "Perturbation theory in r²SCAN+rVV10 by our DFT code, on one shifted k-point, with the ions' part from the harmonic modes at Γ. One soft mode can dominate that part in a cell, so these are medians over every cell.", "known_error": "These weren't checked against measurements, and defect levels in a quenched cell's gap can inflate them. In 99 chalcogenide cells the electronic constant was a median 6% above that of a method in VASP, and the static one 9%. In cell 5, the program warned that the k-points may be too few for this response.", "electronic_dielectric_constant": 6.05, "static_dielectric_constant": 7.91, "mean_born_charges_e": {"As": 0.37, "Se": -1.21, "Si": 2.2}}, "run_times": ["r²SCAN+rVV10 relaxation, perturbation theory with a field and Allen–Feldman sums in our DFT code, 6 runs (96 to 102 atoms): 647 to 1,120 s each on 16 vCPUs (AMD EPYC)."]}